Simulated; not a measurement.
{"formula": "YRhF6", "space_group": "R-3", "property": "lattice thermal conductivity", "of": {"temperature_K": 300}, "method": {"name": "the phonons' Boltzmann equation with three-phonon, four-phonon and isotope scattering, and wave-like tunnelling between branches, on forces from r²SCAN", "program": "The DFT code, phono3py 4.13 and FourPhonon 1.3, with our own scripts for the force constants", "known_error": "In our test of r²SCAN near 300 K on 44 crystals that are bonded in three dimensions, it lay typically 13% above single crystals' measured values and 50% above polycrystals', and one in ten was off by a factor of 2."}, "notes": ["The crystal is taken as perfectly ordered, and any mixing of its elements on one kind of site, as in a solid solution, would usually lower the conductivity, and greatly if their masses differ widely.", "The conductivity is a mean over directions, for the perfect lattice as it is at 0 K, whether or not that survives to this temperature.", "The force constants were fitted to the forces in 170 randomly displaced supercells, with Born charges found by perturbation theory with r²SCAN.", "The strongest bonds set the cubic forces' share, which says little of a loosely held atom.", "The carriers' medians are weighted by the heat that each mode carries, and that of the free path needn't be the product of the other two. These medians follow whichever modes still carry the heat, so more scattering can raise them.", "Branches are counted from the lowest at each wavevector.", "The phonons' mesh has 1,089 wavevectors, and a listed mode's share of the heat is that of all its equivalent wavevectors together. The modes nearest Γ also stand for the longer waves that the mesh misses, so their shares, and those of the lowest frequencies, depend on the mesh. The four-phonon rates are sampled at random, so the lifetime and share of a mode that is scattered mostly that way can be far off.", "Tunnelling between branches is in the conductivity, and is left out of the shares of the heat and of the medians.", "Wavevectors q are in the reciprocal axes of the conventional cell.", "The remaining notes are on the crystal's structure and ground state.", "In our tests on compounds of Rh, Ir, Pd, Pt or Au with oxygen or a halogen, the gap in r²SCAN was typically 30 to 50% narrower than HSE06's, which may itself be too wide."], "structure": {"cell": {"a": 5.273, "c": 14.603}, "sites": [["Y", "3a", 0, 0, 0], ["Rh", "3b", 0, 0, 0.5], ["F", "18f", 0.0213, 0.374, 0.2464]], "relaxed_in": "r²SCAN", "starting_structure": "a calculated one from the Alexandria database"}, "values": {"conductivity_W_per_m_K": 2.8, "conductivity_by_axis_W_per_m_K": {"a": 2.3, "b": 2.3, "c": 3.7}, "isotopically_pure_conductivity_W_per_m_K": 2.8, "conductivity_in_100_nm_grains_W_per_m_K": 2.2, "conductivity_by_axis_within_one_100_nm_grain_W_per_m_K": {"a": 1.9, "b": 1.9, "c": 2.8}, "frequency_below_which_heat_is_carried_in_100_nm_grains_cm-1": {"50%": 50, "90%": 220}, "percent_of_heat_by_the_lowest_three_branches_in_100_nm_grains": 74, "lattice_thermal_diffusivity_mm2_per_s": 1.2, "isochoric_heat_capacity_MJ_per_m3_K": 2.36, "heat_carriers": {"median_free_path_nm": 16, "median_speed_km_per_s": 2.5, "median_lifetime_ps": 5.5, "percent_of_heat_capacity_that_carries_half_the_heat": 1.2}, "frequency_below_which_heat_is_carried_cm-1": {"50%": 42, "90%": 161}, "percent_of_heat_by_frequency_cm-1": {"0 to 50": 60, "50 to 100": 20, "100 to 150": 8, "150 to 200": 3, "200 to 250": 2, "250 to 300": 3, "over 300": 3}, "percent_of_heat_by_branch": {"1": 29, "2": 35, "3": 16, "4": 1, "5": 1, "6": 5, "7 to 24": 13}, "modes_that_carry_the_most_heat": [{"branch": 2, "at": "q = (1/11, 0, 0)", "equivalent_wavevectors": 6, "frequency_cm-1": 15, "speed_km_per_s": 3.4, "lifetime_ps": 48, "percent_of_heat": 6.8}, {"branch": 2, "at": "q = (0, 1/11, 1/3)", "equivalent_wavevectors": 6, "frequency_cm-1": 21, "speed_km_per_s": 3.0, "lifetime_ps": 39, "percent_of_heat": 4.5}, {"branch": 1, "at": "q = (1/11, 0, 0)", "equivalent_wavevectors": 6, "frequency_cm-1": 13, "speed_km_per_s": 2.9, "lifetime_ps": 41, "percent_of_heat": 4.4}, {"branch": 3, "at": "q = (1/11, 0, 0)", "equivalent_wavevectors": 6, "frequency_cm-1": 23, "speed_km_per_s": 4.0, "lifetime_ps": 17, "percent_of_heat": 3.5}, {"branch": 3, "at": "q = (0, 0, 1/3)", "equivalent_wavevectors": 2, "frequency_cm-1": 29, "speed_km_per_s": 3.8, "lifetime_ps": 23, "percent_of_heat": 1.9}, {"branch": 1, "at": "q = (0, 1/11, 1/3)", "equivalent_wavevectors": 6, "frequency_cm-1": 17, "speed_km_per_s": 2.2, "lifetime_ps": 27, "percent_of_heat": 1.7}, {"branch": 2, "at": "q = (2/11, −1/11, 1/3)", "equivalent_wavevectors": 6, "frequency_cm-1": 33, "speed_km_per_s": 3.5, "lifetime_ps": 14, "percent_of_heat": 1.7}, {"branch": 3, "at": "q = (1/11, 0, 1/3)", "equivalent_wavevectors": 6, "frequency_cm-1": 38, "speed_km_per_s": 3.8, "lifetime_ps": 8.3, "percent_of_heat": 1.5}], "heat_capacity_weighted_anharmonic_linewidth_percent_of_frequency": 3.5, "cubic_forces_at_classical_thermal_displacements_percent_of_harmonic": 18, "four_phonon_percent_of_heat_carrying_phonons_scattering": 17, "tunnelling_percent_of_conductivity": 10}, "ground_state": {"method": "r²SCAN", "program": "dft", "energy_above_hull_meV_per_atom": 67, "magnetic_order": "none"}, "notes_on_the_results": {"notes": ["The conductivity would be 21% higher without four-phonon scattering, and 1% lower in the relaxation-time approximation.", "Our own correction for the longest sound waves, which phono3py's mesh samples poorly, gives 11% of the conductivity.", "The grains' walls are taken to scatter every phonon. The conductivity in grains includes 0.28 W/(m K) of tunnelling, which was calculated again with the walls' scattering added to the modes' widths. The values by axis within one grain include tunnelling.", "Tunnelling isn't calculated again for the mean values without four-phonon scattering and with one isotope of each element, but is held at 0.28 W/(m K).", "By the fitted force constants, the lowest optical mode at Γ is 118 cm⁻¹, with 100% of its kinetic energy on F; and the lowest mode of the waves that double the cell, at q = (0, 1/2, 1), is 44 cm⁻¹, moving the atoms mostly perpendicular to c, with 36% of its kinetic energy on Rh, 35% on F and 29% on Y. A mode can be low because its atoms are heavy, so these shares needn't show which atom is held most loosely.", "A separate calculation of its harmonic spectrum, by frozen waves, found no imaginary mode at its own wavevectors."]}, "run_times": {"this_property": ["Drawing of randomly displaced supercells: 2 s on 4 vCPUs (AMD EPYC).", "r²SCAN single point, 172 runs: from 5 s (24 atoms, 9 k-points) to 21 s (40 atoms, 9 k-points) on 4 vCPUs (AMD EPYC), summing to 41 min.", "r²SCAN single point, 2 runs (40 atoms, 12 k-points): 9 to 12 s each on 16 vCPUs (AMD EPYC).", "r²SCAN DFPT permittivity and Born charges with their ground state (8 atoms, 5×5×5 k-mesh, further k-points of its own for the field's response): 9 s on 16 vCPUs (AMD EPYC).", "phono3py and FourPhonon, phonon Boltzmann transport with three-phonon scattering and randomly sampled four-phonon processes, after a fit of force constants to given forces (8 atoms, 1,089 three-phonon q-points): 3.1 min on 16 vCPUs (AMD EPYC).", "Together these used 3.7 vCPU-hours."]}}